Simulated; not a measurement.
{"formula": "Zr3NbN3", "space_group": "Cmcm", "property": "electric field gradients and quadrupole couplings", "method": {"name": "r²SCAN", "program": "dft", "known_error": "In our tests on 74 crystals, 83 quadrupole couplings of various elements lay typically 10% from the measured ones, and within 25% four times in five, though small ones can be far off."}, "notes": ["The gradients are for atoms at rest. Vzz is the tensor's principal value of largest size. A coupling is the size of eQVzz/h, for the isotope's tabulated quadrupole moment Q (Stone, IAEA, INDC(NDS)-0833, 2021). A site's number counts its element's sites in the structure's order."], "caution": "Some of these results are doubtful; see the notes after them.", "values": {"sites": {"Zr1": {"Vzz_1e21_V_per_m2": 3.06, "asymmetry": 0.82, "isotope": "91Zr", "quadrupole_coupling_size_MHz": 13.0, "highest_NQR_line_MHz": 3.54}, "Zr2": {"Vzz_1e21_V_per_m2": -2.09, "asymmetry": 0.01, "isotope": "91Zr", "quadrupole_coupling_size_MHz": 8.89, "highest_NQR_line_MHz": 2.67}, "Nb": {"Vzz_1e21_V_per_m2": -6.07, "asymmetry": 0.34, "Vzz_axis": "along a (towards a neighbouring N)", "isotope": "93Nb", "quadrupole_coupling_size_MHz": 46.9, "highest_NQR_line_MHz": 7.75}, "N1": {"Vzz_1e21_V_per_m2": 0.89, "asymmetry": 0.71, "isotope": "14N", "quadrupole_coupling_size_MHz": 0.438, "highest_NQR_line_MHz": 0.406}, "N2": {"Vzz_1e21_V_per_m2": -1.1, "asymmetry": 0.42, "isotope": "14N", "quadrupole_coupling_size_MHz": 0.542, "highest_NQR_line_MHz": 0.464}}}, "structure": {"cell": {"a": 8.821, "b": 9.109, "c": 4.628}, "sites": [["Zr", "4c", 0, 0.1194, 0.25], ["Zr", "8g", 0.2401, 0.376, 0.25], ["Nb", "4c", 0, 0.6389, 0.25], ["N", "4c", 0, 0.8746, 0.25], ["N", "8g", 0.2466, 0.6251, 0.25]], "relaxed_in": "r²SCAN", "starting_structure": "a calculated one from the Alexandria database"}, "ground_state": {"method": "r²SCAN", "program": "dft", "energy_above_hull_meV_per_atom": 78, "magnetic_order": "none"}, "notes_on_the_results": {"notes": ["By Löwdin's projections, Nb's d orbitals hold 4.10 electrons, and dxy + dx²−y² − (dxz + dyz)/2 − dz² is +0.23, with z along the axis of Vzz. These counts move charge from anions to cations, so they compare only between sites with like neighbours, and to about 0.03 electron. A positive imbalance makes Vzz more positive, but uneven p orbitals, which aren't counted, often outweigh it.", "At Zr1, Zr2, N1 and N2, a coarser mesh of k-points may change the gradient by up to a quarter, or by 0.04 × 10²¹ V/m² where it is small.", "Where the asymmetry is near 1, Vzz's sign and axis say little."]}, "run_times": {"this_property": ["r²SCAN single point with electric field gradients, 2 runs (14 atoms): 6 s (512 k-points) and 12 s (1,008 k-points) on 16 vCPUs (AMD EPYC).", "r²SCAN single point (14 atoms, 512 k-points): 11 s on 16 vCPUs (Intel Xeon).", "Together these used 7.7 vCPU-minutes."]}}